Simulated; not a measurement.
{"formula": "Ce4Tm11S22", "space_group": "C2/m", "property": "surface energy and work function", "of": {"face": "(2 0 -1)", "terminations": ["S, with CeS (out of CeS3) at 0.31 Å and Tm at 0.74 Å beneath it as cut", "2 S (out of CeS3), with Tm at 0.71 Å beneath it as cut"]}, "method": {"name": "r²SCAN on a slab", "program": "our DFT code", "known_error": "In our r²SCAN tests on four faces of Fe and Ni, work functions were 0.25 to 1.0 eV too low, and Fe's mean surface energy matched measurement; other magnets' are untested."}, "notes": ["The slab was started in the crystal's magnetic order, and no other was tried at the face.", "Its f electrons can settle in other orbitals than the crystal's, which isn't checked directly. In our tests that moved a metal's surface energy by about 0.1 J/m², and made an oxide's far too high.", "The surface stress is rough: in our test on one face of a metal, it went from 0.8 to 1.9 N/m with the mesh and the thickness.", "The moments are sizes, for each element's outermost atoms, however deep those lie. Each is within a sphere whose radius is about 0.4 of its atom's shortest bond, so a change in that bond at the face changes the value by that alone.", "The cut isn't flat, but goes round some atoms.", "The cut breaks 8.0 Ce–S (2.90 to 2.96 Å) and 5.7 Tm–S (2.62 to 2.86 Å) bonds per nm², for the two new faces together.", "The slab's two sides differ, so its energy and stress are their means, and any pair of numbers is in the order of the terminations.", "The slab is bare and stoichiometric. A learned potential (PET-OMat) chose its cut and starting positions, from which r²SCAN relaxed it, with its middle held. A reconstruction may have been missed, and no other thickness was tried.", "The remaining notes are on the crystal's structure and ground state.", "Tm is calculated as trivalent, with its 4f electrons held in the core, so their moment and levels are left out. Its PAW file is pslibrary's, regenerated with an added f projector that was set by agreement with VASP.", "r²SCAN leaves the 4f electron of trivalent Ce at the Fermi level, which can make an insulator a metal. A partly filled 4f shell has several states in r²SCAN, and a calculation can end in one that is up to 0.1 eV per atom above the lowest.", "r²SCAN can give a metal moments that are too large, or that the real one lacks, and can choose the wrong order."], "caution": "Some of these results are doubtful; see the notes after them.", "structure": {"cell": {"a": 38.855, "b": 3.922, "c": 11.272, "beta": 91.44}, "sites": [["Ce", "4i", 0.1048, 0, 0.0123], ["Ce", "4i", 0.3671, 0, 0.3492], ["Tm", "2a", 0, 0, 0], ["Tm", "4i", 0.0699, 0, 0.3608], ["Tm", "4i", 0.2027, 0, 0.9416], ["Tm", "4i", 0.2637, 0, 0.3525], ["Tm", "4i", 0.3421, 0, 0.6994], ["Tm", "4i", 0.4619, 0, 0.2698], ["S", "4i", 0.008, 0, 0.2403], ["S", "4i", 0.0872, 0, 0.753], ["S", "4i", 0.1351, 0, 0.4504], ["S", "4i", 0.1691, 0, 0.1514], ["S", "4i", 0.1897, 0, 0.6907], ["S", "4i", 0.255, 0, 0.1197], ["S", "4i", 0.2802, 0, 0.5901], ["S", "4i", 0.3497, 0, 0.092], ["S", "4i", 0.407, 0, 0.7862], ["S", "4i", 0.4442, 0, 0.4927], ["S", "4i", 0.4537, 0, 0.0307]], "relaxed_in": "r²SCAN", "starting_structure": "a calculated one from the Materials Project", "slab": {"atoms": 148, "thickness_A": 19.7, "surface_cell": {"a": 7.84, "b": 22.3, "gamma": 85.1}}}, "values": {"mean_surface_energy_J_per_m2": 0.89, "work_function_eV": [3.38, 5.3], "mean_tensile_surface_stress_averaged_over_directions_N_per_m": 1.0, "outer_atoms_move_out_from_slab_middle_A": [{"S": -0.07}, {"S": {"least": -0.16, "greatest": 0.04}}], "moment_within_spheres_of_topmost_atoms_μB": [{"Ce": 1.23}, {"Ce": 0.98}], "their_moment_within_spheres_in_the_crystal_μB": [{"Ce": 1.02}, {"Ce": 1.02}]}, "ground_state": {"method": "r²SCAN", "program": "our DFT code", "energy_above_hull_meV_per_atom": 0, "magnetic_order_without_the_4f_moments_of_Tm": "antiferromagnetic", "kind_of_order_is_decided_in_this_method": false}, "notes_on_the_results": {"notes": ["Those differ slightly, which adds to the error of any difference between the runs, and can by itself fail a check.", "The remaining notes are on the crystal's structure and ground state.", "The magnetic order is undecided, since the lowest states are too close to rank with confidence.", "The ground state's Fermi level lies about 0.8 eV above a gap of about 0.9 eV, with 5 electrons between them for every 37 atoms."]}, "run_times": {"this_property": ["The learned potential PET-OMat, first guess at the structure, which DFT may not use (74 atoms): 9 s on 4 vCPUs (AMD EPYC).", "The learned potential PET-OMat, screening and relaxations of candidate slabs, 6 runs: from 10 s (at most 96 atoms) to 14 min (at most 172 atoms, 9 faces) on 16 vCPUs, summing to 23 min.", "Our DFT code, r²SCAN relaxation in a fixed cell, 4 runs (74 atoms, spin-polarised, cell with vacuum): from 6.3 min (10 k-points, 4 steps) to 32 min (20 k-points, 6 steps) on 16 vCPUs, summing to 69 min.", "Our DFT code, r²SCAN relaxation in a fixed cell (148 atoms, 10 k-points, spin-polarised, cell with vacuum, 6 steps): 16 min on 32 vCPUs (AMD EPYC).", "Our DFT code, r²SCAN single point, 6 runs (spin-polarised): from 7.4 min (74 atoms, 21 k-points, cell with vacuum) to 40 min (148 atoms, 21 k-points, cell with vacuum) on 32 vCPUs (Intel Xeon), summing to 2.0 h.", "Our DFT code, r²SCAN single point, 3 runs (74 atoms, spin-polarised, cell with vacuum): from 7.1 min (21 k-points) to 16 min (35 k-points) on 16 vCPUs, summing to 38 min.", "Our DFT code, r²SCAN relaxation in a fixed cell, with its SCF unconverged (74 atoms, 20 k-points, spin-polarised, cell with vacuum): 64 min on 16 vCPUs (AMD EPYC).", "Our DFT code, r²SCAN relaxation in a fixed cell (74 atoms, 20 k-points, spin-polarised, cell with vacuum, 6 steps): 3.4 h on 32 vCPUs (AMD EPYC).", "Together these used 234 vCPU-hours.", "These runs were for 6 cuts of its faces together."]}}